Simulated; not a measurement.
{"material": "amorphous Hf₅₃Si₂₄Al₂₃ oxide", "family": "amorphous high-κ oxides", "design": {"base": "Hf", "second": "Al", "second_percent": 23, "third": "Si", "third_percent": 24, "fourth": null, "fourth_percent": 0, "nitrogen": 0}, "nominal_atomic_percent": {"Al": 7.97, "Hf": 18.37, "O": 65.34, "Si": 8.32}, "method": "One cell of this glass, which learned potentials quenched from the melt and DFT then relaxed. One cell's values scatter about the glass's. Springs kept the hot anions from pairing. So fast a quench leaves more disorder than a real glass has, and the composition may really crystallise or unmix. VASP then calculated the cells in r²SCAN+rVV10 at one k-point, without spin. A learned potential proposes how the ions follow a strain or a field, and directions in which it slides are pinned. That can leave one cell's modulus a fifth too high. The moduli are Voigt's averages, an upper bound. Neighbours are counted within 1.32 times the cation's usual distance to its three nearest anions, and their means are over the cations. The mean bond length averages each kind of bond's median. The formation energy is from the elements' crystals and molecules, with no correction. The electrons' responses are plain r²SCAN's. The spectrum is of independent electrons on a finer mesh, with the empty bands raised by HSE06's shift. Tauc's line is fitted where α is 30,000 to 200,000 per cm, and no gap is given where it ends well below the cells' lowest transitions. The index is at 633 nm, from ε∞ in a finite field, with that spectrum's dispersion.", "check_against_measurements": {"summary": "Against measurements on dense films and bulk glasses of oxides and oxynitrides, this method's mean error, and its root-mean-square error in a change, were: density 1% low and 5% (45 cases); Young's modulus 18% low and 21% (29 cases); index 1% high and 3% (34 cases); dielectric constant κ 3% low and 37% (76 cases); Tauc gap 13% low and 23% (31 cases, and 1 with no value). Over amorphous materials of all sorts, they were 1% high and 2% for 50 bond lengths, and 1% high and 13% for 53 coordination numbers. No formation energy or thermal conductivity was compared.", "properties": {"density": {"bar": "met", "least_change_taken_as_resolved": "12%"}, "Young's modulus": {"bar": "missed, with an error in a change of 21% (23% among films), against a bar of 11% and 64% for predicting no change", "least_change_taken_as_resolved": "26%"}, "refractive index": {"bar": "missed, with an error in a change of 4.1% among films, against a bar of 3.5% and 19% for predicting no change", "least_change_taken_as_resolved": "7%"}, "dielectric constant κ": {"bar": "missed, with an error in a change of 37% (45% among films), against a bar of 15% and 90% for predicting no change", "least_change_taken_as_resolved": "57%"}, "Tauc gap": {"bar": "missed, with an error in a change of 23%, against a bar of 9% and 39% for predicting no change", "least_change_taken_as_resolved": "26%"}, "mean bond length": {"bar": "missed, with an error in a change of 2.7% among films, against a bar of 2% and 22% for predicting no change", "least_change_taken_as_resolved": "4%"}, "mean coordination number": {"bar": "missed, with an error in a change of 13% (15% among films), against a bar of 10% and 69% for predicting no change", "least_change_taken_as_resolved": "17%"}}}, "atoms_in_the_cell": {"Al": 8, "Hf": 19, "O": 68, "Si": 9}, "density_g_per_cm3": 6.179, "youngs_modulus_gpa": 93.545, "mean_coordination": 5.167, "mean_bond_length_angstrom": 1.956, "formation_energy_ev_per_atom": -3.359, "static_dielectric_constant": 11.252, "refractive_index": 1.84, "tauc_gap_ev": 5.86, "bulk_modulus_gpa": 61.22, "shear_modulus_gpa": 37.558, "electronic_dielectric_constant": 3.307, "hse06_gap_between_levels_at_gamma_ev": 5.723, "failures": [], "structure_from_the_learned_potential": {"cubic_cell_side_angstrom": 11.024, "positions_angstrom": {"Al": [[4.827, 0.904, 9.321], [11.019, 1.108, 8.3], [4.913, 8.481, 2.909], [2.042, 1.574, 1.5], [2.625, 9.397, 0.945], [0.492, 7.162, 8.607], [3.052, 5.124, 7.439], [0.325, 9.712, 9.891]], "Hf": [[8.674, 5.379, 9.68], [3.351, 6.867, 9.801], [8.244, 7.523, 6.579], [0.433, 5.198, 0.09], [8.682, 6.958, 2.227], [5.795, 8.932, 10.77], [0.611, 3.645, 3.678], [9.494, 2.455, 1.395], [2.881, 5.818, 2.546], [5.761, 1.396, 5.777], [9.021, 1.017, 5.877], [4.625, 3.226, 3.443], [1.36, 10.073, 6.715], [8.138, 4.404, 4.33], [4.55, 0.495, 1.662], [3.615, 3.755, 10.634], [10.971, 6.573, 5.204], [7.57, 10.643, 2.906], [5.968, 5.826, 0.949]], "O": [[10.925, 0.337, 9.811], [10.542, 5.722, 9.282], [5.318, 10.586, 6.315], [5.701, 7.709, 1.576], [7.901, 6.177, 0.36], [7.591, 2.088, 9.776], [7.919, 4.152, 8.343], [1.047, 5.065, 2.073], [0.564, 9.012, 5.256], [9.055, 2.779, 5.247], [5.815, 4.047, 10.732], [3.911, 5.739, 6.057], [6.156, 10.338, 1.383], [0.505, 2.258, 1.792], [1.918, 6.756, 4.626], [7.343, 0.526, 4.825], [4.156, 7.088, 3.716], [10.769, 8.754, 2.876], [5.455, 1.508, 10.934], [3.572, 2.605, 1.379], [3.578, 8.654, 10.715], [3.881, 2.093, 5.093], [3.367, 2.021, 9.543], [8.133, 8.803, 2.587], [6.366, 8.035, 6.304], [1.398, 6.865, 10.327], [7.305, 1.728, 7.145], [2.734, 4.095, 3.658], [2.526, 3.474, 7.291], [10.7, 0.092, 6.844], [10.434, 7.0, 1.051], [4.571, 1.61, 7.624], [0.276, 4.671, 5.289], [1.137, 2.005, 4.701], [0.824, 9.346, 0.545], [8.801, 0.663, 1.843], [3.81, 8.454, 5.866], [3.797, 9.652, 2.248], [1.759, 1.039, 7.808], [9.62, 3.565, 2.983], [5.516, 1.371, 3.117], [3.898, 4.987, 9.005], [3.533, 5.698, 0.518], [5.785, 9.329, 4.125], [1.999, 7.713, 1.906], [9.263, 8.209, 4.967], [2.611, 10.924, 5.479], [4.821, 4.894, 2.393], [8.536, 9.335, 7.652], [10.536, 7.117, 7.058], [9.774, 6.076, 3.619], [9.726, 4.042, 11.023], [8.28, 5.685, 5.789], [7.704, 9.096, 10.289], [9.629, 2.109, 7.96], [2.781, 0.962, 3.026], [7.293, 5.601, 2.768], [2.15, 6.562, 7.972], [1.677, 3.826, 10.53], [2.691, 0.191, 0.602], [1.308, 9.087, 8.498], [10.177, 8.436, 9.575], [6.258, 3.423, 4.655], [7.457, 2.892, 1.285], [5.194, 10.298, 9.471], [5.471, 6.982, 10.187], [8.163, 7.065, 8.645], [9.645, 10.765, 4.305]], "Si": [[0.458, 8.107, 1.581], [8.629, 8.625, 9.087], [6.638, 2.645, 10.988], [2.536, 1.229, 4.611], [5.353, 9.117, 5.703], [10.278, 9.303, 4.328], [3.43, 7.001, 5.208], [8.111, 2.57, 8.304], [2.99, 2.106, 7.92]]}}, "structure_relaxed_by_dft": {"cubic_cell_side_angstrom": 10.996, "positions_angstrom": {"Al": [[4.818, 0.895, 9.287], [0.034, 1.094, 8.25], [4.902, 8.474, 2.894], [2.046, 1.611, 1.468], [2.614, 9.384, 0.953], [0.483, 7.145, 8.594], [3.034, 5.113, 7.406], [0.344, 9.699, 9.867]], "Hf": [[8.632, 5.371, 9.662], [3.352, 6.866, 9.768], [8.202, 7.503, 6.569], [0.418, 5.166, 0.095], [8.662, 6.942, 2.235], [5.788, 8.9, 10.736], [0.571, 3.651, 3.676], [9.46, 2.434, 1.376], [2.875, 5.801, 2.545], [5.768, 1.427, 5.748], [9.028, 1.009, 5.87], [4.571, 3.186, 3.418], [1.398, 10.006, 6.687], [8.104, 4.386, 4.316], [4.538, 0.493, 1.648], [3.619, 3.756, 10.584], [10.936, 6.565, 5.202], [7.517, 10.619, 2.924], [5.951, 5.795, 0.969]], "O": [[10.922, 0.354, 9.777], [10.502, 5.716, 9.266], [5.279, 10.592, 6.304], [5.661, 7.68, 1.563], [7.881, 6.179, 0.376], [7.632, 2.092, 9.773], [7.907, 4.143, 8.306], [1.032, 5.064, 2.074], [0.557, 8.952, 5.243], [9.043, 2.778, 5.226], [5.819, 4.044, 10.683], [3.911, 5.724, 6.034], [6.12, 10.283, 1.38], [0.494, 2.261, 1.78], [1.912, 6.727, 4.604], [7.343, 0.509, 4.838], [4.149, 7.086, 3.708], [10.727, 8.699, 2.867], [5.458, 1.5, 10.884], [3.608, 2.612, 1.363], [3.573, 8.635, 10.707], [3.856, 2.091, 5.1], [3.356, 2.007, 9.516], [8.092, 8.781, 2.587], [6.323, 8.037, 6.319], [1.405, 6.822, 10.315], [7.306, 1.724, 7.131], [2.704, 4.07, 3.637], [2.502, 3.468, 7.279], [10.707, 0.064, 6.81], [10.401, 6.964, 1.041], [4.592, 1.639, 7.606], [0.292, 4.666, 5.307], [1.106, 2.005, 4.693], [0.82, 9.318, 0.549], [8.746, 0.658, 1.842], [3.77, 8.447, 5.868], [3.765, 9.641, 2.268], [1.796, 1.005, 7.756], [9.57, 3.556, 2.953], [5.51, 1.316, 3.137], [3.881, 4.978, 8.971], [3.558, 5.677, 0.519], [5.762, 9.32, 4.123], [2.0, 7.685, 1.9], [9.216, 8.181, 4.95], [2.587, 10.866, 5.4], [4.811, 4.883, 2.428], [8.524, 9.333, 7.624], [10.488, 7.111, 7.053], [9.748, 6.027, 3.619], [9.683, 4.027, 10.991], [8.245, 5.674, 5.779], [7.701, 9.099, 10.27], [9.635, 2.093, 7.923], [2.792, 1.034, 3.008], [7.259, 5.589, 2.765], [2.133, 6.551, 7.936], [1.673, 3.785, 10.534], [2.684, 0.202, 0.602], [1.333, 9.056, 8.495], [10.167, 8.423, 9.552], [6.236, 3.379, 4.632], [7.416, 2.892, 1.31], [5.164, 10.257, 9.436], [5.461, 6.96, 10.14], [8.142, 7.063, 8.633], [9.637, 10.74, 4.287]], "Si": [[0.457, 8.069, 1.57], [8.619, 8.624, 9.063], [6.636, 2.639, 10.958], [2.512, 1.239, 4.598], [5.318, 9.122, 5.703], [10.243, 9.271, 4.315], [3.419, 6.989, 5.193], [8.119, 2.563, 8.281], [2.999, 2.103, 7.886]]}}, "run_times": ["melt and quench on the learned potential PET-MAD-S 1.6 (with VASP's single points, to correct its pressure), 6 runs (98 to 104 atoms): 7,144 to 7,843 s each on 4 vCPUs (AMD EPYC).", "r²SCAN+rVV10 relaxation in VASP, 6 runs (98 to 104 atoms): 262 to 444 s each on 16 vCPUs (AMD EPYC, Intel Xeon).", "r²SCAN response to a field in VASP, 4 runs (98 to 104 atoms): 862 to 2,212 s each on 16 vCPUs (AMD EPYC).", "r²SCAN+rVV10 force constants in VASP, 4 runs (98 to 104 atoms): 437 to 877 s each on 16 vCPUs (AMD EPYC).", "r²SCAN+rVV10 elastic constants in VASP, 6 runs (98 to 104 atoms): 716 to 1,465 s each on 16 vCPUs (AMD EPYC, Intel Xeon).", "HSE06 levels in VASP, 4 runs (98 to 104 atoms): 113 to 234 s each on 16 vCPUs (AMD EPYC, Intel Xeon).", "r²SCAN optical spectrum in VASP, 4 runs (98 to 104 atoms): 467 to 916 s each on 16 vCPUs (AMD EPYC)."]}